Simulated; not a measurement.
{"formula": "AgGaSe2", "space_group": "P-4m2", "property": "Pockels effect", "method": {"name": "r²SCAN perturbation theory for χ⁽²⁾, the Raman tensors and the Born charges, and r²SCAN+rVV10 finite displacements for the vibrations at Γ, in a clamped cell at 0 K and at low optical frequency", "program": "The DFT code, with our own scripts for combining those by Veithen, Gonze and Ghosez's formula", "known_error": "The error of these figures isn't known, since our tests against measurement counted no such run."}, "notes": ["The remaining notes are on the crystal's structure and ground state.", "r²SCAN+rVV10 puts Cu's and Ag's filled d levels too high, so such a compound's gap is typically 0.6 to 1.1 eV too narrow, and can close."], "caution": "Some of these results are doubtful; see the notes after them.", "structure": {"cell": {"a": 3.929, "c": 6.329}, "sites": [["Ag", "1a", 0, 0, 0], ["Ga", "1c", 0.5, 0.5, 0.5], ["Se", "2g", 0, 0.5, 0.2747]], "relaxed_in": "r²SCAN+rVV10", "starting_structure": "a calculated one from the Materials Project"}, "values": {"largest_r_pm_per_V": null, "largest_n3r_pm_per_V": null, "largest_n3r_over_the_permittivity_along_the_field_pm_per_V": null}, "ground_state": {"method": "r²SCAN+rVV10", "program": "dft", "energy_above_hull_meV_per_atom": 35, "magnetic_order": "none"}, "notes_on_the_results": {"notes": ["This run failed a check, so its figures are only in these notes, as calculated, and aren't given as values. In r²SCAN+rVV10 the least direct gap is only 0.36 eV, under our limit of 0.7 eV, below which a response of third order depends strongly on the gap, and may not be converged.", "The electrons' response keeps r²SCAN's own gap, which is about 0.4 eV on its k-mesh, though a mesh can miss the band edges. The cell is clamped, as above its acoustic resonances, so the part that a piezoelectric strain adds is left out.", "r in pm/V, with its electrons' and its ions' parts in brackets, and x, y and z along a, b and c: r₁₃ = +0.33 (−1.50, +1.83), r₅₁ = 0.00 (−1.53, +1.53), and symmetry gives the rest.", "The largest coefficient for any polarisation of the light and direction of the field is 0.33 pm/V, for light polarised along a and a field along c. The clamped permittivity along that field is 9.68.", "Of that coefficient, taken as positive, the electrons give −1.50 pm/V and the ions +1.83. The ions' largest parts come from the vibrations at 271 cm⁻¹ (+0.96 pm/V, with its kinetic energy 68% on Ga and 32% on Se) and 140 cm⁻¹ (+0.87 pm/V, with 68% on Ag, 21% on Se and 11% on Ga).", "The electrons' refractive index n at low frequency is 2.898 for light polarised across c and 2.870 along it. A field E changes the refractive index n by −n³rE/2.", "The product n³r reaches 8.01 pm/V, for about the same light and field as r.", "The ratio of n³r to the clamped permittivity along the field reaches 0.83 pm/V, for about the same light and field as r.", "The remaining notes are on the crystal's structure and ground state.", "The crystal lies 35 meV per atom above another structure of this formula, a measured one (COD 1509351) in space group I-42d."]}, "run_times": {"this_property": ["r²SCAN DFPT Raman tensors and χ⁽²⁾ with their ground state (4 atoms, 144 k-points, 1,568-point k-mesh for the density and further k-points of its own for the field's response): 3.6 min on 16 vCPUs (AMD EPYC).", "r²SCAN+rVV10 finite-difference Γ-point phonons with their ground state (4 atoms, 384 k-points): 28 s on 16 vCPUs (AMD EPYC).", "r²SCAN DFPT permittivity and Born charges with their ground state (4 atoms, 384 k-points, further k-points of its own for the field's response): 55 s on 4 vCPUs (AMD EPYC).", "Together these used 70 vCPU-minutes."]}}